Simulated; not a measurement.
{"property": "migration barrier of a dopant or an impurity", "host": "In2O3", "host_structure": "bixbyite", "guest": "He", "defect": "interstitial He", "charge": 0, "unpaired_electrons": 0, "choice_of_charge": "Only this charge was tried. It needn't be the stable one at a given Fermi level.", "definition": "The highest point of the lowest path that was found on which the guest can travel without end in at least one direction, counted from the defect's lowest form (a form is a relaxed local minimum), at a fixed charge and spin. As for diffusion in equilibrium, the path needn't pass through that form, though a guest that starts there has to get out of it first. The guest may take a host atom's site while that atom stays beside it (within 3.3 Å for the lowest form, unless the path has a lower one, and about 4.7 Å on the way, or 0.3 Å more in the larger cell). It leaves out the energy to form the defect, and any trapping at others.", "method": "Plane-wave PAW DFT in our DFT code, on the host's r²SCAN lattice, with the supercell fixed and all atoms free. Forms were relaxed from many starts and joined by climbing-image elastic bands, in r²SCAN at 420 eV, in 80 sites with one mean-value k-point. The search then went on from its low forms and hops in 320 sites with one mean-value k-point. In all it took 76 relaxations and 22 bands in r²SCAN. r²SCAN's barrier is from single points on the deciding structures, at 520 eV with 2×2×2 k-points. HSE06's adds to each of those the change from r²SCAN to HSE06 in the 80-site cell, where both relaxed the forms and the bands. HSE06 had no search of its own. The barrier has no spin polarisation. Single points at 420 eV, with the searches' k-points, then tested the lowest form and the highest saddle against r²SCAN's triplet and, if that lay under 2.5 eV above, against a start with opposite spins. Warnings about magnetism can come from those. There is no zero-point, thermal, spin–orbit or added dispersion term.", "known_errors": "Against measured barriers of interstitials, r²SCAN missed 13 in covalent semiconductors, mostly silicon, by 0.11 eV on average (at worst 0.75 too low); 5 of H, Li and He in TiO₂, SnO₂ and In₂O₃ by 0.42 eV on average (at worst 1.15 too low); and 10 loosely measured ones, most in nitrides, by 0.43 eV on average (at worst 1.15 too low). HSE06 did about as well. None was of a halogen or in HfO₂, ZrO₂ or Al₂O₃, and a measured barrier can include trapping or be along a harder direction. The search can miss a lower form or path. A second one, with other random starts and twice the effort, moved 3 of 97 barriers by over 0.1 eV. VASP, on the same structures, came within 0.02 eV of 18 r²SCAN barriers of closed-shell defects in hosts with a gap, on average, and 0.11 at worst.", "migration_barrier_eV": {"r2SCAN": 0.96, "HSE06": 0.92}, "r2SCAN_barrier_is_for_travel": "in all three dimensions", "directions": {"about": "These are r²SCAN's as relaxed, and those by extent count from form A. Directions and planes are in the conventional cell, and stand for their equivalents, which together may span more dimensions than one path does. All but the lowest had a lighter search, and so are upper bounds.", "r2SCAN_barriers_by_extent_of_travel_eV": {"in all three dimensions": 0.96}}, "path": {"about": "Structures and energies here are r²SCAN's as relaxed, before the final single points, and energies count from form A. A letter stands for all of a form's copies by symmetry, and a hop may be taken either way. Up to five of the lowest forms are listed, with those on the path. Other atoms than those named may lie well off their sites.", "forms": {"A": {"r2SCAN_energy_eV": 0.0, "is": "He between the sites. Nearest to the guest are 6 O at 2.30 Å and at least 6 In at 2.58 Å."}, "B": {"r2SCAN_energy_eV": 0.01, "is": "He between the sites. Nearest to the guest are 6 O at 2.34 to 2.37 Å and 4 In at 2.38 to 2.44 Å."}, "C": {"r2SCAN_energy_eV": 0.48, "is": "He between the sites. Nearest to the guest are 4 O at 2.07 to 2.17 Å, 1 In at 2.26 Å, 2 O at 2.49 Å and 4 In at 2.56 to 2.58 Å."}}, "hops": [{"hop": 1, "between": ["A", "B"], "largest_moves": "He by 2.0 Å", "r2SCAN_energies_along_it_eV": [0.0, 0.14, 0.31, 0.18, 0.01]}, {"hop": 2, "between": ["C", "B"], "largest_moves": "He by 2.3 Å", "r2SCAN_energies_along_it_eV": [0.48, 0.73, 0.96, 0.68, 0.22, 0.01], "is_the_highest": true}], "a_sequence_of_hops_that_repeats": [1, 2, 2, 1], "at_the_highest_saddle": "Nearest to the guest are 3 O at 1.99 to 2.02 Å and 2 In at 2.26 Å."}, "r2SCAN_as_relaxed_by_sites_in_the_supercell_eV": {"80": 0.96, "320": 0.96, "80, for the larger cell's form and saddle": 0.96}, "structures": {"about": "The cells are the host's r²SCAN ones. The atoms are those within 4.5 Å of the guest, in Å from it, as r²SCAN relaxed them. The saddle needn't lie beside the lowest form.", "space_group": "Ia-3 (206)", "conventional_cell_ang": [[10.157, 0.0, 0.0], [0.0, 10.157, 0.0], [0.0, 0.0, 10.157]], "supercell_ang": [[-10.157, 10.157, 10.157], [10.157, -10.157, 10.157], [10.157, 10.157, -10.157]], "lowest_form": ["He 0.00 0.00 0.00", "O 1.20 -1.14 -1.59", "O 1.59 1.20 1.14", "O -1.14 1.59 -1.20", "O 1.14 -1.59 1.20", "O -1.59 -1.20 -1.14", "O -1.20 1.14 1.59", "In -0.01 2.56 0.36", "In 2.56 -0.36 0.01", "In -2.56 0.36 -0.01", "In -0.36 -0.01 -2.56", "In 0.01 -2.56 -0.36", "In 0.36 0.01 2.56", "O 1.19 1.11 -3.51", "O 3.51 1.19 -1.11", "O 1.11 3.51 -1.19", "O -3.51 -1.19 1.11", "O -1.19 -1.11 3.51", "O -1.11 -3.51 1.19", "O -1.12 -1.58 -3.89", "O 1.58 -3.89 -1.12", "O 3.89 -1.12 1.58", "O -3.89 1.12 -1.58", "O -1.58 3.89 1.12", "O 1.12 1.58 3.89", "In 2.54 2.53 -2.54", "In -2.54 -2.54 2.54", "In 2.54 -2.54 -2.54", "In -2.54 2.55 -2.54", "In 2.54 -2.55 2.54", "In -2.55 -2.54 -2.54", "In 2.55 2.54 2.54", "In -2.54 2.54 2.55", "O -1.58 1.20 -3.97", "O 3.97 -1.58 -1.20", "O 1.20 3.97 1.58", "O -1.20 -3.97 -1.57", "O 1.58 -1.20 3.97", "O -3.97 1.58 1.20"], "highest_saddle": ["He 0.00 0.00 0.00", "O 0.38 0.89 1.74", "O -1.66 0.88 -0.65", "O 0.93 -1.63 -0.73", "In 2.00 -0.58 0.87", "In -0.62 -0.58 -2.10", "In -0.62 2.38 0.53", "In -0.56 -2.75 0.49", "O -1.91 -1.95 -1.07", "O 0.77 -1.93 2.07", "O -1.98 -1.49 1.68", "O 3.05 0.43 -0.68", "In -0.58 -0.52 3.06", "In -3.14 -0.52 0.16", "O 0.73 0.86 -2.98", "O 0.73 3.11 -1.05", "In 2.28 2.00 -2.02", "O 3.15 0.88 2.09", "O -2.03 0.43 -3.39", "O 0.38 -1.90 -3.49", "In 1.61 2.02 3.07", "In -2.82 2.02 -2.04", "O 0.82 3.61 1.72", "In 1.63 -3.13 -2.06", "O -2.03 3.61 -0.68", "O -1.95 3.14 2.09", "O 3.55 -1.90 1.65", "O 0.37 -4.33 -0.61"]}, "warnings_in_any_run_including_those_set_aside": {"cutoff_below_recommended": "The cutoff of 420 eV is below the recommended 700 eV.", "neb_end_point": "The last end point is at least 0.465 eV higher than another geometry on the same side of the energy maximum, so the barrier from this end point is underestimated.", "lost_moment": "An atom or the cell lost its initial magnetic moment."}, "run_times": ["a first look at one charge, with several r²SCAN relaxations side by side, in our DFT code (81 atoms): 127 s on 16 vCPUs (AMD EPYC).", "a stretch of the search, which is many r²SCAN relaxations and elastic bands, in our DFT code, 2 runs (81 atoms): 166 to 1,196 s each on 16 vCPUs (AMD EPYC).", "r²SCAN single point, in our DFT code, 2 runs (81 atoms): 16 to 20 s each on 16 vCPUs (AMD EPYC).", "a stretch of the search, which is many r²SCAN relaxations and elastic bands, in our DFT code (321 atoms): 1,962 s on 32 vCPUs (AMD EPYC).", "r²SCAN single point, at the higher cutoff and on the finer mesh, in our DFT code, 3 runs (321 atoms): 590 to 693 s each on 16 vCPUs (AMD EPYC).", "relaxations in r²SCAN and then in HSE06, in our DFT code, 2 runs (81 atoms): 167 to 187 s each on 16 vCPUs (AMD EPYC).", "elastic bands in r²SCAN and then in HSE06, with their ends' relaxations, in our DFT code (81 atoms): 388 s on 16 vCPUs (AMD EPYC).", "HSE06 single point, in our DFT code (81 atoms): 163 s on 16 vCPUs (AMD EPYC).", "r²SCAN single points that test a closed shell against spin-polarised states, in our DFT code (321 atoms): 528 s on 32 vCPUs (AMD EPYC).", "r²SCAN single points that test a closed shell against spin-polarised states, in our DFT code, 2 runs (81 atoms): 46 to 47 s each on 16 vCPUs (AMD EPYC)."]}